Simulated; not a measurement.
{"formula": "TiNbMoPd", "space_group": "P4mm", "property": "plasma frequency and Fermi velocity", "method": {"name": "r²SCAN", "program": "The DFT code and BoltzTraP2 26.3.1", "known_error": "In our tests on 28 metals, its plasma frequencies missed the measured ones by 13% in the median and were mostly too high, most of all in the magnets Fe and FeSn, at 1.7 and 2.6 times the measured."}, "notes": ["BoltzTraP2 interpolated the bands from 288 irreducible k-points. The sums over the Fermi surface are at 300 K, without spin–orbit coupling. The plasma frequency is Drude's, unscreened. All electrons are taken to have one mean free path λ, which isn't calculated. Correlations that make electrons heavier are left out."], "structure": {"cell": {"a": 3.22, "c": 6.235}, "sites": [["Ti", "1a", 0, 0, 0], ["Nb", "1a", 0, 0, 0.477], ["Mo", "1b", 0.5, 0.5, 0.2383], ["Pd", "1b", 0.5, 0.5, 0.7481]], "relaxed_in": "r²SCAN", "starting_structure": "a calculated one from the Alexandria database"}, "values": {"plasma_frequency_eV": 4.44, "rms_fermi_velocity_1e5_m_per_s": 4.02, "resistivity_times_mean_free_path_1e-16_ohm_m2": 10.7, "lowest_plasma_frequency_eV": 4.25, "highest_plasma_frequency_eV": 4.53, "resistivity_times_mean_free_path_along_best_axis_1e-16_ohm_m2": 10.4, "resistivity_times_mean_free_path_along_worst_axis_1e-16_ohm_m2": 11.3}, "ground_state": {"method": "r²SCAN", "program": "dft", "energy_above_hull_meV_per_atom": 54, "magnetic_order": "none"}, "notes_on_the_results": {"notes": ["The plasma frequency is 4.53 eV in the ab plane and 4.25 along c, with a root mean square of 4.44. On their own k-mesh, these sums have 0.76 states per eV and atom at the Fermi level.", "The resistivity times λ is 10.4 × 10⁻¹⁶ Ω m² in the ab plane and 11.3 along c, with a harmonic mean of 10.7."]}, "run_times": {"this_property": ["r²SCAN single point with band energies, 3 runs (4 atoms, 648 k-points): from 11 s (bands at 126 k-points) to 14 s (bands at 320 k-points) on 4 vCPUs (AMD EPYC), summing to 39 s.", "BoltzTraP2, band interpolation and Boltzmann transport, 2 runs (4 atoms, 5 bands): 5 s (126 irreducible k-points) and 6 s (288 irreducible k-points) on 4 vCPUs (AMD EPYC).", "Together these used 3.3 vCPU-minutes."]}}